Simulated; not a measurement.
{"material": "amorphous Al₆₀Mg₃₃Si₇ oxide", "family": "amorphous high-κ oxides", "design": {"base": "Al", "second": "Mg", "second_percent": 33, "third": "Si", "third_percent": 7, "fourth": null, "fourth_percent": 0, "nitrogen": 0}, "nominal_atomic_percent": {"Al": 25.32, "Mg": 13.92, "O": 57.81, "Si": 2.95}, "method": "One cell of this glass, which learned potentials quenched from the melt and DFT then relaxed. One cell's values scatter about the glass's. Springs kept the hot anions from pairing. So fast a quench leaves more disorder than a real glass has, and the composition may really crystallise or unmix. VASP then calculated the cells in r²SCAN+rVV10 at one k-point, without spin. A cell counts as relaxed if no force is over 0.15 eV/Å. A learned potential proposes how the ions follow a strain or a field, and directions in which it slides are pinned. That can leave one cell's modulus a fifth too high. The moduli are Voigt's averages, an upper bound. Neighbours are counted within 1.32 times the cation's usual distance to its three nearest anions, and their means are over the cations. The mean bond length averages each kind of bond's median. The formation energy is from the elements' crystals and molecules, whose runs had their own cutoff and k-meshes, with no correction. The electrons' responses are plain r²SCAN's. The spectrum is of independent electrons on a finer mesh, with the empty bands raised by HSE06's shift. Tauc's line is fitted where α is 30,000 to 200,000 per cm, and no gap is given where it ends well below the cells' lowest transitions. The index is at 633 nm, from ε∞ in a finite field, with that spectrum's dispersion.", "check_against_measurements": {"summary": "Against measurements on dense films and bulk glasses of oxides and oxynitrides, this method's mean error, and its root-mean-square error in a change, were: density 1% low and 5% (45 cases); Young's modulus 18% low and 21% (29 cases); index 1% high and 3% (34 cases); dielectric constant κ 3% low and 37% (76 cases); Tauc gap 13% low and 23% (31 cases, and 1 with no value). Over amorphous materials of all sorts, they were 1% high and 2% for 50 bond lengths, and 1% high and 13% for 53 coordination numbers. No formation energy or thermal conductivity was compared.", "properties": {"density": {"bar": "met", "least_change_taken_as_resolved": "12%"}, "Young's modulus": {"bar": "missed, with an error in a change of 21% (23% among films), against a bar of 11% and 64% for predicting no change", "least_change_taken_as_resolved": "26%"}, "refractive index": {"bar": "missed, with an error in a change of 4.1% among films, against a bar of 3.5% and 19% for predicting no change", "least_change_taken_as_resolved": "7%"}, "dielectric constant κ": {"bar": "missed, with an error in a change of 37% (45% among films), against a bar of 15% and 90% for predicting no change", "least_change_taken_as_resolved": "57%"}, "Tauc gap": {"bar": "missed, with an error in a change of 23%, against a bar of 9% and 39% for predicting no change", "least_change_taken_as_resolved": "26%"}, "mean bond length": {"bar": "missed, with an error in a change of 2.7% among films, against a bar of 2% and 22% for predicting no change", "least_change_taken_as_resolved": "4%"}, "mean coordination number": {"bar": "missed, with an error in a change of 13% (15% among films), against a bar of 10% and 69% for predicting no change", "least_change_taken_as_resolved": "17%"}}}, "atoms_in_the_cell": {"Al": 26, "Mg": 14, "O": 59, "Si": 3}, "density_g_per_cm3": 3.075, "youngs_modulus_gpa": 135.904, "mean_coordination": 4.535, "mean_bond_length_angstrom": 1.866, "formation_energy_ev_per_atom": -3.136, "bulk_modulus_gpa": 100.304, "shear_modulus_gpa": 53.33, "failures": [], "structure_from_the_learned_potential": {"cubic_cell_side_angstrom": 10.378, "positions_angstrom": {"Al": [[4.52, 6.834, 7.436], [3.128, 1.677, 8.682], [7.397, 7.368, 6.497], [0.29, 5.497, 5.41], [4.776, 9.945, 10.104], [5.272, 6.722, 4.393], [5.489, 0.595, 7.132], [2.339, 5.103, 7.486], [6.83, 1.853, 4.885], [1.778, 8.036, 7.138], [10.319, 8.169, 4.338], [3.29, 2.689, 5.652], [1.126, 1.728, 1.539], [1.312, 4.599, 0.345], [4.806, 4.306, 8.969], [4.029, 9.113, 5.466], [1.006, 7.475, 1.616], [4.883, 3.819, 3.822], [9.596, 8.851, 7.428], [5.912, 6.91, 0.248], [9.72, 3.868, 2.573], [8.857, 5.546, 7.623], [7.386, 9.298, 4.617], [1.503, 9.87, 9.824], [8.544, 1.147, 7.455], [7.722, 3.502, 9.332]], "Mg": [[8.784, 6.14, 0.379], [6.278, 4.029, 6.404], [3.13, 7.109, 10.216], [7.878, 5.289, 4.552], [8.178, 8.596, 1.713], [3.934, 2.385, 1.192], [1.319, 0.411, 6.588], [0.489, 2.996, 7.914], [9.639, 2.942, 5.329], [9.39, 0.397, 3.178], [4.422, 8.724, 2.368], [7.196, 8.828, 8.72], [9.012, 0.817, 10.221], [2.646, 5.787, 3.144]], "O": [[10.11, 2.145, 2.546], [5.245, 0.613, 1.077], [6.076, 7.518, 7.747], [6.956, 1.481, 6.788], [9.74, 7.58, 1.172], [9.976, 1.477, 6.502], [2.59, 1.108, 2.351], [5.216, 3.849, 2.08], [2.063, 6.006, 1.15], [4.716, 8.296, 0.424], [8.755, 10.085, 8.528], [7.313, 7.93, 0.046], [0.793, 9.999, 3.656], [5.53, 9.968, 5.664], [9.438, 6.642, 4.969], [9.968, 4.481, 6.753], [5.114, 2.712, 5.215], [5.751, 10.186, 8.697], [8.05, 9.036, 6.344], [5.845, 5.101, 4.514], [2.332, 1.302, 5.003], [2.13, 3.528, 6.691], [8.584, 4.998, 9.217], [6.767, 7.547, 4.778], [0.097, 4.297, 4.119], [0.452, 0.536, 0.446], [3.971, 2.92, 9.622], [7.995, 0.61, 4.496], [4.322, 6.89, 2.969], [10.088, 4.672, 1.081], [7.22, 3.112, 0.563], [2.976, 7.173, 8.241], [3.201, 0.191, 9.722], [0.811, 8.934, 8.427], [2.809, 9.393, 6.635], [8.859, 8.837, 3.551], [1.202, 7.241, 3.384], [0.378, 8.754, 6.037], [7.766, 3.323, 5.195], [7.991, 4.254, 2.79], [6.205, 1.748, 3.156], [1.457, 1.358, 8.391], [3.43, 9.532, 3.849], [4.752, 5.832, 9.863], [6.87, 5.727, 1.158], [7.471, 5.597, 6.538], [8.861, 2.275, 8.836], [6.295, 9.402, 2.886], [8.884, 7.289, 7.846], [3.197, 4.058, 4.136], [1.451, 4.68, 8.974], [1.562, 6.304, 6.373], [1.986, 3.122, 0.973], [7.974, 0.301, 1.464], [4.257, 7.342, 5.716], [4.022, 1.594, 7.173], [1.964, 8.569, 0.615], [4.202, 5.043, 7.412], [6.316, 3.732, 8.357]], "Si": [[2.257, 0.291, 3.717], [6.482, 0.512, 2.173], [6.79, 4.182, 1.679]]}}, "structure_relaxed_by_dft": {"cubic_cell_side_angstrom": 10.378, "positions_angstrom": {"Al": [[4.522, 6.835, 7.422], [3.127, 1.677, 8.682], [7.405, 7.368, 6.486], [0.288, 5.498, 5.411], [4.782, 9.954, 10.107], [5.276, 6.714, 4.38], [5.488, 0.59, 7.137], [2.336, 5.099, 7.488], [6.832, 1.854, 4.9], [1.778, 8.034, 7.14], [10.313, 8.165, 4.342], [3.288, 2.692, 5.65], [1.125, 1.726, 1.54], [1.306, 4.606, 0.347], [4.809, 4.306, 8.973], [4.029, 9.108, 5.467], [1.015, 7.479, 1.622], [4.896, 3.797, 3.821], [9.599, 8.852, 7.43], [5.91, 6.915, 0.263], [9.712, 3.871, 2.567], [8.858, 5.546, 7.625], [7.374, 9.303, 4.617], [1.51, 9.871, 9.825], [8.55, 1.145, 7.457], [7.721, 3.5, 9.332]], "Mg": [[8.781, 6.166, 0.358], [6.27, 4.036, 6.406], [3.138, 7.108, 10.214], [7.882, 5.278, 4.559], [8.18, 8.602, 1.712], [3.921, 2.396, 1.187], [1.329, 0.409, 6.589], [0.489, 2.991, 7.914], [9.646, 2.937, 5.322], [9.391, 0.391, 3.175], [4.417, 8.731, 2.361], [7.202, 8.819, 8.715], [9.016, 0.816, 10.221], [2.666, 5.783, 3.133]], "O": [[10.105, 2.146, 2.542], [5.246, 0.628, 1.078], [6.076, 7.522, 7.731], [6.962, 1.465, 6.79], [9.747, 7.588, 1.173], [9.983, 1.475, 6.501], [2.592, 1.105, 2.345], [5.209, 3.86, 2.075], [2.062, 6.009, 1.149], [4.721, 8.305, 0.421], [8.758, 10.084, 8.53], [7.318, 7.926, 0.045], [0.792, 9.996, 3.655], [5.534, 9.963, 5.665], [9.429, 6.643, 4.98], [9.966, 4.478, 6.752], [5.115, 2.713, 5.235], [5.76, 10.181, 8.699], [8.058, 9.036, 6.339], [5.844, 5.092, 4.519], [2.334, 1.299, 5.003], [2.128, 3.523, 6.695], [8.579, 4.995, 9.218], [6.765, 7.548, 4.771], [0.084, 4.305, 4.115], [0.451, 0.527, 0.451], [3.967, 2.921, 9.621], [7.985, 0.612, 4.477], [4.333, 6.892, 2.949], [10.079, 4.682, 1.077], [7.215, 3.113, 0.562], [2.982, 7.176, 8.238], [3.204, 0.194, 9.725], [0.811, 8.927, 8.436], [2.812, 9.39, 6.637], [8.856, 8.836, 3.551], [1.2, 7.237, 3.391], [0.38, 8.754, 6.038], [7.771, 3.322, 5.212], [7.983, 4.246, 2.799], [6.187, 1.768, 3.171], [1.454, 1.351, 8.394], [3.431, 9.527, 3.853], [4.759, 5.829, 9.871], [6.877, 5.734, 1.166], [7.471, 5.597, 6.54], [8.868, 2.275, 8.835], [6.288, 9.416, 2.893], [8.885, 7.289, 7.847], [3.203, 4.041, 4.132], [1.448, 4.692, 8.978], [1.557, 6.302, 6.378], [1.975, 3.124, 0.968], [7.971, 0.311, 1.468], [4.258, 7.334, 5.701], [4.019, 1.582, 7.175], [1.977, 8.569, 0.618], [4.199, 5.044, 7.415], [6.316, 3.726, 8.353]], "Si": [[2.26, 0.29, 3.716], [6.479, 0.531, 2.181], [6.787, 4.185, 1.68]]}}, "run_times": ["melt and quench on the learned potential PET-MAD-S 1.6 (with VASP's single points, to correct its pressure), 6 runs (97 to 102 atoms): 2,749 to 6,643 s each on 4 vCPUs (AMD EPYC, Intel Xeon).", "r²SCAN+rVV10 relaxation in VASP, 6 runs (97 to 102 atoms): 281 to 419 s each on 16 vCPUs (AMD EPYC).", "r²SCAN response to a field in VASP, 4 runs (97 to 102 atoms): 435 to 976 s each on 16 vCPUs (AMD EPYC, Intel Xeon).", "r²SCAN+rVV10 force constants in VASP, 4 runs (97 to 102 atoms): 394 to 580 s each on 16 vCPUs (AMD EPYC).", "r²SCAN+rVV10 elastic constants in VASP, 6 runs (97 to 102 atoms): 552 to 990 s each on 16 vCPUs (AMD EPYC, Intel Xeon).", "HSE06 levels in VASP, 4 runs (97 to 102 atoms): 69 to 147 s each on 16 vCPUs (AMD EPYC, Intel Xeon).", "r²SCAN optical spectrum in VASP, 4 runs (97 to 102 atoms): 422 to 724 s each on 16 vCPUs (AMD EPYC)."]}